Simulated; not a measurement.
{"formula": "CsNa8B21O36", "space_group": "I-4", "property": "point defect", "of": {"defect": "Cs on Na's site", "site": ["Na", "8g", 0.1734, 0.2119, 0.262]}, "method": {"name": "r²SCAN supercell at one k-point, searched from several starting structures in PBEsol, corrected for its size, and set against HSE06's band edges", "program": "VASP 6.6.1, with our DFT code for the band edges and the permittivity, and pydefect 0.10.1 for the correction"}, "notes": ["O₂ is taken as no richer than at 1000 K and 1 bar, and all else is at 0 K.", "An electron that might trap itself beside it wasn't sought. Only the nearest neighbours are listed, so longer bonds may be left out. HSE06 often makes so wide a gap too narrow, by a few tenths of an eV or, in the widest, by over 2 eV, so levels may lie further from one edge or both than is given, and one just inside the true gap may be missed. The edges' error also passes into the formation energies of charged states, and of those with a shallow or localised carrier.", "The remaining notes are on the crystal's structure and ground state.", "The gap in r²SCAN is typically 20 to 30% too narrow, by our tests."], "caution": "Some of these results are doubtful; see the notes after them.", "structure": {"cell": {"a": 15.045, "c": 6.599}, "sites": [["Cs", "2a", 0, 0, 0], ["Na", "8g", 0.1025, 0.3925, 0.9528], ["Na", "8g", 0.1734, 0.2119, 0.262], ["B", "2c", 0, 0.5, 0.25], ["B", "8g", 0.0177, 0.7851, 0.4811], ["B", "8g", 0.0463, 0.7374, 0.8413], ["B", "8g", 0.0878, 0.6135, 0.0722], ["B", "8g", 0.1044, 0.2131, 0.7226], ["B", "8g", 0.1182, 0.7688, 0.1728], ["O", "8g", 0.0258, 0.4225, 0.3735], ["O", "8g", 0.0414, 0.8021, 0.2892], ["O", "8g", 0.0501, 0.2436, 0.8709], ["O", "8g", 0.0559, 0.6407, 0.8878], ["O", "8g", 0.0708, 0.1952, 0.5305], ["O", "8g", 0.0722, 0.7503, 0.626], ["O", "8g", 0.1034, 0.7909, 0.9629], ["O", "8g", 0.1286, 0.6708, 0.2031], ["O", "8g", 0.193, 0.2024, 0.7541]], "relaxed_in": "r²SCAN", "starting_structure": "a calculated one from the Open Quantum Materials Database"}, "values": {"host_band_gap_eV": 6.55, "stable_charges": [0], "transition_levels": [], "formation_energy_with_fermi_level_at_valence_band_top_eV": {"0": 1.06}, "formation_energy_with_fermi_level_in_mid_gap_eV": 1.06, "growth_for_these_energies": {"favours_the_defect": "most", "chemical_potentials_from_elements_at_0_K_eV": {"Cs": -2.87, "Na": -2.58}, "in_equilibrium_with": ["solid Na₂B₄O₇ from the Materials Project", "solid Cs₂Na₂B₁₀O₁₇ from the Materials Project"]}, "opposite_growth": {"chemical_potentials_from_elements_at_0_K_eV": {"Cs": -2.88, "Na": -2.59}, "in_equilibrium_with": ["solid Na₃B₇O₁₂ from the Materials Project"], "adds_to_formation_energy_eV": 0.01}}, "ground_state": {"method": "r²SCAN", "program": "our DFT code", "energy_above_hull_meV_per_atom": 0, "magnetic_order": "none"}, "notes_on_the_results": {"notes": ["Charges from +2 to −2 were calculated, in a supercell of 132 atoms whose images lie 11.1 Å apart. There, at one mean-value k-point, away from Γ, VASP relaxed 17 defect structures with PBEsol, and then, with r²SCAN, the best at each charge that the defect held. A relaxation stops, often at its first step in the second functional, once it is predicted to gain under 4 meV more in the first or 8 meV in the second, and that gain is counted. One that runs out of steps may have up to 50 meV left. The size correction (after Kumagai and Oba) uses a static permittivity of 7.7 to 8.4 by axis. Of two sites it is on the one that is lowest at a charge of 0, by 0.78 eV in PBEsol. Its other charges were started only there, and on another site its levels may differ.", "Aligned by the mean electrostatic potential, HSE06's valence-band top lies 0.90 eV below r²SCAN's, and its conduction-band bottom 0.18 eV above r²SCAN's, whose gap is 5.48 eV with the supercell's settings. Unless it is said below, a deep level stays put while those edges move, so its depth changes by that edge's shift.", "At a charge of 0, it has 8 O at 2.69 to 3.22 Å and 1 B at 3.21 Å, where Na had 7 O at 2.27 to 3.26 Å and 1 B at 3.22 Å, and lies 0.5 Å off the site, and one O atom has moved 1.0 Å away from the defect's site. At a charge of +1 the defect has the localised hole. 78% of its orbital is on one O, with 7% on another O nearby. The first O's 2 bonds to B, of 1.42 Å, lengthen by 0.13 Å, and its 2 bonds to Cs, of 2.69 to 3.77 Å, lengthen by 0.11 Å.", "The following capture's numbers are only for information, and aren't settled, since the energy of one of its two charges isn't. At a charge of +1 the defect can capture an electron from the conduction-band bottom, which frees 5.00 eV. The atoms then move, by 3.3 amu^½ Å in mass-weighted distance, and give 1.56 eV to phonons, so the emission peaks at 3.44 eV. Of that relaxation, 0.49 eV is the correction for the cell's size, mostly for the ions' polarisation beyond it. The motion and its forces are only those within the cell. By the forces that set off that motion, the phonons' mean energy is 117 meV, and so the Huang–Rhys factor is 13. That makes the band 1.00 eV wide at half its height in the cold, and 1.02 eV at 300 K. The two states' parabolas cross 1.9 eV up, which is the classical barrier to capture without light. Any error in HSE06's gap passes into these energies.", "A hole traps itself beside it by 1.56 eV, and in the perfect crystal by 1.43 eV, so the defect hardly binds it, and the energy and levels at a charge of +1 aren't counted.", "These numbers aren't settled, and are only for information. With the Fermi level at the valence-band top, the formation energy came out at 0.99 eV at a charge of +2 and −0.50 eV at +1. A localised carrier's energy is from an orbital of the distorted cell without it, and moves with its band edge from r²SCAN to HSE06. Counted from the valence-band top, the runs put the level (+1/0) at 1.56 eV."], "on_the_method": {"known_error": "This sort of defect wasn't checked systematically, but donors' levels deeper than 0.1 eV were 0.4 eV from measured ones on average, and anion vacancies' 0.6 eV; formation energies were 0.5 eV off for Schottky and Frenkel pairs, nearly all in halides, and a like calculation of neutral oxygen vacancies was 0.8 eV off."}}, "run_times": {"this_property": ["Our DFT code, r²SCAN single point (66 atoms, 24 k-points): 8 s on 16 vCPUs (AMD EPYC).", "Our DFT code, HSE06 single point (66 atoms, 3×3×3 k-mesh): 4.5 min on 32 vCPUs (Intel Xeon).", "Our DFT code, r²SCAN single point with band energies (66 atoms, 24 k-points, bands at 4 k-points): 14 s on 16 vCPUs (AMD EPYC).", "Our DFT code, r²SCAN DFPT Γ-point phonons, permittivity and Born charges with their ground state (66 atoms, 24 k-points): 1.9 h on 16 vCPUs (AMD EPYC).", "pydefect, finite-size charge corrections, 22 runs: 2 to 5 s each on 4 vCPUs, summing to 69 s.", "Its runs, timed or not, include those on the perfect crystal, and any on an element, but not those behind its hull of competing phases."]}}